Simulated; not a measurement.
{"formula": "DyAl3C3", "space_group": "P6_3/mmc", "property": "refractive index and optical absorption", "method": {"name": "r²SCAN by independent particles, moved to HSE06's gap, without excitons, local fields, phonons or spin–orbit coupling", "program": "our DFT code"}, "notes": ["The 4f electrons of Dy are held in the core, so every transition from or to them is missing, and the real crystal can absorb light below these onsets.", "The onsets share the error of HSE06's gap. In our tests on six semiconductors with 4f electrons in the core, HSE06's gap was narrower than the measured one, mostly an edge of absorption, by 0.35 eV on average and by up to 0.6.", "The remaining notes are on the crystal's structure and ground state.", "Dy is calculated as trivalent, with its 4f electrons held in the core, so their moment and levels are left out. Its PAW file is pslibrary's, regenerated with an added f projector that was set by agreement with VASP."], "caution": "The crystal's structure or ground state is in some doubt; see the notes after the results.", "values": {"refractive_index_at_long_wavelengths": 3.08, "electronic_permittivity": 9.49, "refractive_index_at_589_nm": 3.56, "refractive_index_at_589_nm_by_polarisation": {"across c": 3.49, "along c": 3.7}, "birefringence_at_long_wavelengths": 0.124, "birefringence_at_589_nm": 0.209, "abbe_number": null, "onset_of_direct_absorption_at_1_per_μm_eV": 1.63, "onset_above_band_gap_eV": 1.15, "onset_of_direct_absorption_at_10_per_μm_eV": 1.97, "direct_absorption_at_589_nm_per_μm": 14, "efficiency_of_an_ideal_solar_cell_0.5_μm_thick_by_direct_absorption_percent": 4.8}, "structure": {"cell": {"a": 3.419, "c": 17.266}, "sites": [["Dy", "2a", 0, 0, 0], ["Al", "2c", "1/3", "2/3", 0.25], ["Al", "4f", "1/3", "2/3", 0.6341], ["C", "2d", "1/3", "2/3", 0.75], ["C", "4f", "1/3", "2/3", 0.0933]], "relaxed_in": "r²SCAN", "starting_structure": "a calculated one from the Materials Project"}, "ground_state": {"method": "r²SCAN", "program": "our DFT code", "energy_above_hull_meV_per_atom": 0, "magnetic_order_without_4f_moments": "none"}, "notes_on_the_results": {"notes": ["Every transition is moved up by 0.46 eV, which makes the least direct gap 1.54 eV, as in HSE06. The band gap in HSE06 is 0.48 eV, and without phonons nothing is absorbed between the two.", "The transition across r²SCAN's least direct gap, at M, is weak: its Kane energy 2|p|²/m is 0.28 eV, as a mean over polarisations (0.42 across c and 0.00 along c). The first transition at that point whose mean Kane energy is 1 eV or more lies 0.11 eV higher.", "Some polarisation reaches 1 per μm at 1.60 eV, and at 1.89 eV all of them do, a spread of 0.29 eV. By axis, it is first reached at 1.60 eV across c and 1.89 eV along c.", "Up to 9 eV, the mean ε₂, smoothed, has peaks of 7.1 at 3.1 eV, 7.5 at 4.7 eV and 14 at 7.2 eV.", "Light of 589 nm lies above the direct gap, so the index there is the real part of a complex one, which we haven't tested and which can change fast with the wavelength. The mean index doesn't rise from 656 nm to 486, where it is 3.66 and 3.38, so it has no Abbe number.", "Sunlight (AM1.5G) offers 66.8 mA/cm² above the band gap of 0.48 eV, of which a film 500 nm thick on a mirror, with no reflection at its front, absorbs 25.5 by direct transitions. With only the radiative loss of a perfect absorber with that gap, a film's efficiency would be 4.8%. With so indirect a gap a real film also absorbs with a phonon's help, as silicon does, and could be far more efficient.", "The remaining notes are on the crystal's structure and ground state.", "In r²SCAN, a gap as narrow as this crystal's is often half the real one, or less."], "on_the_method": {"known_error": "We have no test with 4f electrons held in the core, and in our tests on 54 other crystals with direct gaps over 1.2 eV, it missed the refractive index measured below the gap by 3% on average."}}, "run_times": {"this_property": ["Our DFT code, HSE06 single point (14 atoms, 128 k-points): 24 s on 16 vCPUs (AMD EPYC).", "Our DFT code, r²SCAN single point with independent-particle optics, 2 runs (14 atoms, 200 k-points): 9 s (1 k-point for the optics, 29 empty bands) and 2.6 min (50 empty bands) on 4 vCPUs (AMD EPYC).", "Together these used 17 vCPU-minutes."]}}